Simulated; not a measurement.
{"formula": "Mg2WMoO6", "space_group": "P2_1/c", "property": "a calculation that gave no result", "of": {"calculation": "magnetocrystalline anisotropy", "settings": {"functional": "r2SCAN", "self-consistent": false}}, "method": {"name": "magnetocrystalline anisotropy, for the crystal as relaxed in r²SCAN+U (U = 3 eV on W and 2.7 eV on Mo)", "program": "dft"}, "notes": ["The remaining notes are on the crystal's structure and ground state.", "The gap in r²SCAN+U may be too narrow, but a U on Mo or W can also open a gap in a crystal that is really a metal.", "The magnetic orders were compared without spin–orbit coupling, which is strong on W, and can change which is lowest.", "r²SCAN+U can choose the wrong magnetic order, or give one to a crystal that really has none."], "caution": "The crystal's structure or ground state is in some doubt; see the notes after the results.", "structure": {"cell": {"a": 5.242, "b": 5.377, "c": 9.264, "beta": 124.12}, "sites": [["Mg", "4e", 0.2685, 0.0354, 0.7583], ["W", "2a", 0, 0, 0], ["Mo", "2d", 0.5, 0, 0.5], ["O", "4e", 0.081, 0.1844, 0.4189], ["O", "4e", 0.2612, 0.6618, 0.4444], ["O", "4e", 0.3674, 0.098, 0.2407]], "relaxed_in": "r²SCAN+U (U = 3 eV on W and 2.7 eV on Mo)", "starting_structure": "a calculated one from the Alexandria database"}, "ground_state": {"method": "r²SCAN+U", "program": "dft", "energy_above_hull_meV_per_atom": 83, "magnetic_order": "ferromagnetic"}, "notes_on_the_results": {"notes": ["The anisotropy is not settled, since second variation couldn't be solved, and self-consistent runs alone aren't made for an order of so low a symmetry. The finest k-mesh has 80 points, with a smearing of 0.05 eV.", "The remaining notes are on the crystal's structure and ground state.", "Another structure of this formula, one from the Materials Project in space group P1, lies 24 meV per atom below the crystal.", "The lowest calculated mixture of competing phases rests on the fitted energy of W, with which that metal's compounds are usually off by 0.1 eV for each of its atoms, and seldom by over 0.3. Alloys and other metal-rich compounds of W are left out in r²SCAN+U, and one of them might lower the mixture."]}, "run_times": {"this_calculation": ["r²SCAN single point with force-theorem magnetic anisotropy, stopped by an error (20 atoms, 54 k-points, spin-polarised): 28 s on 16 vCPUs (Intel Xeon).", "r²SCAN single point (20 atoms, 54 k-points, spin-polarised): 62 s on 4 vCPUs (Intel Xeon).", "r²SCAN single point (20 atoms, 80 k-points, spin-polarised): 31 s on 16 vCPUs (Intel Xeon).", "pymatgen, Ewald sums of magnetic dipoles: 1 s on 4 vCPUs (AMD EPYC).", "Together these used 20 vCPU-minutes."]}}